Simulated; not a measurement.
{"material": "amorphous SiO₂/largely crystalline HfO₂ with an oxide layer of 75% Dy and 25% Ce", "family": "dipole layers between amorphous silica and largely crystalline hafnia", "design": {"dopant": "Ce", "codopant": "Dy", "share": 75}, "added_cations_1e14_per_cm2": {"Ce": 1.81, "Dy": 5.44}, "method": "Learned potentials made this structure. NEP89 quenched the two films, and PET-MAD relaxed them, and then, with every mass set to 25 u, melted the middle of the stack at 5000 K, held it at 3200 K for 4.5 ps, cooled it to 1400 K in 9 ps and then to 100 K, and relaxed it. r²SCAN in our DFT code at 500 eV (PAW, Γ point, dipole correction) then relaxed it for up to 12 steps, towards 0.12 eV/Å. Atoms tagged 0 stayed where the potentials put them, and those tagged 2 moved as one body. The undoped stacks' and crystalline oxides' values were calculated beforehand in our DFT code, with the same PAW files. A threshold shift is the vacuum step of a blank, which is the same stack with a layer of HfO₂, less this stack's. The learned potential is poor for open 4f shells, so it melted Y in place of Dy, and only the DFT relaxation tells the two apart. There Dy is trivalent, with its 4f electrons held in the core, so their levels are left out of the gap.", "check_against_measurements": "This method missed its check: for six elements, differences between mean shifts were 0.32 V off, where 0.25 was allowed and predicting no change gives 0.44. That supports a large change's direction, and not its size. The other quantities are unchecked. No measured shift was compared for Ce. Measured with Dy alone, in other stacks: about −0.25 V from a 1 nm cap, of which an unknown share reached the interface (Van Elshocht et al., Journal of Vacuum Science and Technology B 27, 209, 2009).", "limits": "There is no silicon channel, gate metal or fixed charge, and the layer was put at the interface by hand. The potentials have no explicit long-range electrostatics. PET-MAD's energies favour large dipoles more than r²SCAN's do, so it probably exaggerates differences between layers. The slab's free faces can set its gap. The melt's height is fixed by an assumed volume for each oxide, which the added thickness mostly repeats.", "note": "This is one small glass. Its step scatters from glass to glass by 0.6 to 1.2 V, depending on the layer, so only the mean of many is a prediction. A state's shares are as our DFT code divides it among the atoms, and another division would give other shares.", "caution": "Some of these results are doubtful; see the notes after them.", "zero_of_the_shifts": "The blank only adds HfO₂ to HfO₂, which should shift nothing, yet its vacuum step lies 0.26 ± 0.05 V from that of the stack with no layer, for an unknown cause. So the zero of these shifts is unsure by about that much, and those from the blank were mostly more negative than the measured ones.", "threshold_shift_of_all_cells_V": {"mean": -0.515, "standard_error": 0.065, "cells": 123, "mean_from_the_stack_with_no_layer": -0.246}, "r2SCAN": {"vacuum_step_hafnia_less_silica_eV": -0.902, "slab_gap_eV": 1.574, "highest_filled_state_shares": {"Si": 0.0, "O": 0.96, "Hf": 0.04, "Dy": 0.0, "Ce": 0.0}, "lowest_empty_state_shares": {"Si": 0.0, "O": 0.05, "Hf": 0.0, "Dy": 0.0, "Ce": 0.95}, "threshold_shift_V": -0.47, "largest_force_left_eV_per_angstrom": 0.117, "dopants": {"Ce": {"effective_coordination_number": 5.24, "oxygen_bond_angstrom": 2.259, "share_of_its_oxygens_on_Si": 0.67, "share_of_its_oxygens_on_Hf": 0.42}, "Dy": {"effective_coordination_number": 5.41, "oxygen_bond_angstrom": 2.264, "share_of_its_oxygens_on_Si": 0.41, "share_of_its_oxygens_on_Hf": 0.72}}, "Si_O_Si_bridges": 38, "oxygens_on_one_Si": 20, "O_O_bonds": 0}, "structure_from_the_learned_potentials": {"cell_angstrom": [10.5, 10.5, 29.0], "elements": "Si Si Si O Si O Si O O O O Si Si Si Si O O Si O Si Si O O Si O Si O O Si O O Si O Si O Si Si O Si Si Si O O O O O O O O Si O O O O Si O O O O O O O O O O O O O O O O O O Hf Hf O O O O O O O O O Hf O O O O O O O O Hf O O O Hf O Hf O O Hf O Hf Hf Hf O O O Hf O O Hf Hf O O Hf O O Hf Hf O O O Hf Hf O O Hf Hf O Hf O O O O Hf Hf O O Hf O O Dy O Dy O O O O Dy Dy Ce O Dy O O O Dy O O O O Ce", "tags": "101111000111011101011101101001101000010001110000010101001001000001010111211112112111222122212111221211221122222222112222112121111211212112121221111111111111111111111", "positions_angstrom": [[3.147, 7.282, 11.088], [4.583, 10.281, 6.086], [5.963, 7.583, 11.045], [1.337, 0.302, 11.713], [8.501, 8.68, 11.78], [8.363, 3.812, 10.035], [7.96, 3.932, 8.472], [3.571, 0.845, 5.328], [2.392, 4.998, 7.59], [0.666, 3.478, 18.709], [6.03, 6.786, 9.657], [2.628, 7.14, 16.333], [2.43, 1.911, 5.845], [5.263, 1.489, 13.272], [5.188, 2.637, 10.526], [2.064, 8.53, 11.138], [4.439, 0.126, 7.689], [0.102, 2.912, 17.282], [9.932, 1.533, 7.344], [9.384, 2.992, 13.595], [8.215, 2.333, 10.716], [4.488, 8.207, 11.15], [4.771, 2.489, 8.867], [1.738, 10.006, 10.37], [6.648, 1.966, 10.697], [3.667, 1.329, 8.49], [3.148, 6.48, 9.673], [2.744, 3.464, 5.417], [8.448, 7.494, 6.643], [3.616, 7.472, 17.593], [2.86, 0.474, 9.656], [3.612, 7.319, 6.373], [1.184, 6.557, 16.807], [7.721, 10.218, 5.904], [0.664, 5.128, 5.724], [2.115, 6.365, 8.422], [6.062, 6.389, 8.112], [8.766, 4.354, 14.183], [2.249, 4.91, 5.965], [8.604, 1.15, 8.198], [9.87, 1.815, 5.741], [4.982, 4.131, 10.96], [0.624, 9.414, 9.299], [9.486, 7.931, 10.702], [9.361, 3.34, 5.403], [0.924, 1.578, 5.276], [7.606, 2.42, 8.013], [9.434, 7.773, 7.921], [8.337, 8.736, 5.602], [10.296, 7.974, 9.273], [4.711, 6.505, 7.251], [4.448, 1.718, 11.781], [7.852, 10.403, 7.517], [6.53, 0.494, 13.443], [9.651, 4.77, 6.147], [9.295, 4.494, 7.719], [0.708, 6.63, 9.178], [6.132, 10.405, 5.559], [3.072, 6.178, 5.317], [0.482, 3.188, 13.318], [4.128, 8.732, 5.787], [7.008, 7.414, 7.337], [8.808, 6.131, 5.812], [6.715, 4.896, 8.101], [2.352, 7.602, 7.383], [3.017, 3.717, 13.994], [8.712, 0.802, 5.161], [2.983, 6.287, 12.332], [2.51, 1.845, 7.472], [8.93, 1.158, 9.797], [7.063, 8.78, 11.031], [8.758, 2.434, 12.198], [8.63, 1.681, 23.766], [3.864, 0.078, 19.277], [9.067, 3.397, 19.684], [9.902, 9.377, 15.214], [2.416, 5.835, 19.464], [8.6, 3.432, 21.811], [9.083, 1.744, 14.618], [5.576, 2.97, 13.854], [0.946, 8.667, 23.839], [4.272, 8.781, 20.144], [7.42, 4.712, 19.674], [6.209, 7.119, 19.139], [4.754, 5.169, 22.295], [8.634, 8.673, 23.775], [8.597, 10.42, 21.819], [0.397, 9.032, 17.705], [5.874, 3.423, 21.999], [3.384, 1.674, 23.778], [8.603, 6.931, 21.81], [4.126, 3.596, 17.733], [0.63, 6.926, 22.01], [7.929, 6.605, 19.808], [7.494, 9.974, 16.019], [0.26, 3.982, 16.099], [3.386, 8.664, 23.766], [7.344, 6.922, 23.392], [9.898, 1.63, 20.199], [10.01, 5.177, 22.297], [6.111, 6.587, 12.334], [6.565, 4.241, 17.233], [7.339, 3.427, 23.392], [3.351, 6.903, 21.817], [6.713, 7.071, 14.304], [5.201, 3.614, 15.927], [10.01, 8.672, 22.308], [3.345, 10.426, 21.821], [3.346, 3.414, 21.812], [3.384, 5.16, 23.772], [10.011, 1.675, 22.304], [0.943, 1.675, 23.834], [0.941, 5.175, 23.829], [7.342, 10.424, 23.4], [7.224, 0.905, 17.739], [8.989, 6.942, 18.159], [0.622, 3.425, 22.013], [2.095, 10.421, 23.409], [6.195, 8.67, 23.823], [0.624, 10.422, 22.026], [5.782, 3.589, 19.057], [8.342, 0.004, 14.176], [6.189, 5.174, 23.821], [1.432, 0.317, 14.515], [8.631, 5.181, 23.762], [1.51, 10.248, 16.456], [4.206, 6.923, 19.42], [10.146, 8.528, 20.219], [5.442, 8.329, 14.858], [2.094, 6.917, 23.402], [8.953, 8.627, 16.823], [1.877, 0.187, 19.36], [4.754, 1.674, 22.301], [9.837, 5.28, 20.165], [6.192, 1.68, 23.824], [4.458, 1.928, 19.947], [0.55, 6.98, 13.726], [4.762, 8.668, 22.299], [10.454, 10.311, 19.436], [5.869, 10.424, 22.015], [5.673, 10.367, 18.186], [2.094, 3.421, 23.4], [5.876, 6.919, 22.001], [8.681, 10.111, 18.307], [5.012, 10.144, 15.833], [5.939, 5.27, 14.876], [8.45, 4.907, 16.213], [2.36, 8.559, 15.507], [4.06, 0.836, 14.155], [3.197, 5.997, 15.325], [8.971, 3.015, 17.607], [2.217, 1.762, 13.127], [0.624, 6.861, 18.932], [1.411, 5.08, 14.411], [7.229, 2.18, 19.306], [2.691, 3.717, 19.593], [8.108, 7.048, 15.787], [4.732, 4.971, 20.132], [8.178, 8.048, 13.245], [4.66, 4.909, 12.909], [3.305, 0.105, 17.208], [9.255, 10.005, 12.376], [0.501, 1.372, 17.107], [6.011, 1.807, 16.319], [0.923, 8.907, 13.449]]}, "structure_after_r2SCAN": {"cell_angstrom": [10.5, 10.5, 29.0], "elements": "Si Si Si O Si O Si O O O O Si Si Si Si O O Si O Si Si O O Si O Si O O Si O O Si O Si O Si Si O Si Si Si O O O O O O O O Si O O O O Si O O O O O O O O O O O O O O O O O O Hf Hf O O O O O O O O O Hf O O O O O O O O Hf O O O Hf O Hf O O Hf O Hf Hf Hf O O O Hf O O Hf Hf O O Hf O O Hf Hf O O O Hf Hf O O Hf Hf O Hf O O O O Hf Hf O O Hf O O Dy O Dy O O O O Dy Dy Ce O Dy O O O Dy O O O O Ce", "tags": "101111000111011101011101101001101000010001110000010101001001000001010111211112112111222122212111221211221122222222112222112121111211212112121221111111111111111111111", "positions_angstrom": [[3.172, 7.324, 11.051], [4.583, 10.281, 6.086], [5.983, 7.711, 10.956], [1.406, 0.354, 11.699], [8.509, 8.797, 11.669], [8.387, 3.814, 10.028], [7.96, 3.932, 8.472], [3.571, 0.845, 5.328], [2.392, 4.998, 7.59], [0.632, 3.742, 18.422], [6.022, 6.827, 9.633], [2.656, 7.387, 16.156], [2.43, 1.911, 5.845], [5.33, 1.594, 13.11], [5.242, 2.703, 10.457], [2.065, 8.549, 11.114], [4.439, 0.126, 7.689], [0.083, 3.109, 17.02], [9.932, 1.533, 7.344], [9.512, 3.117, 13.475], [8.252, 2.331, 10.694], [4.489, 8.293, 11.079], [4.771, 2.489, 8.867], [1.744, 10.025, 10.355], [6.677, 1.987, 10.702], [3.667, 1.329, 8.49], [3.162, 6.504, 9.651], [2.744, 3.464, 5.417], [8.448, 7.494, 6.643], [3.52, 7.82, 17.463], [2.865, 0.47, 9.638], [3.612, 7.319, 6.373], [1.219, 6.719, 16.539], [7.721, 10.218, 5.904], [0.664, 5.128, 5.724], [2.115, 6.365, 8.422], [6.062, 6.389, 8.112], [8.783, 4.473, 13.901], [2.249, 4.91, 5.965], [8.604, 1.15, 8.198], [9.87, 1.815, 5.741], [5.133, 4.224, 10.818], [0.62, 9.426, 9.296], [9.466, 7.928, 10.667], [9.361, 3.34, 5.403], [0.924, 1.578, 5.276], [7.606, 2.42, 8.013], [9.434, 7.773, 7.921], [8.337, 8.736, 5.602], [10.3, 7.977, 9.263], [4.711, 6.505, 7.251], [4.433, 1.835, 11.674], [7.852, 10.403, 7.517], [6.558, 0.559, 13.265], [9.651, 4.77, 6.147], [9.295, 4.494, 7.719], [0.713, 6.632, 9.183], [6.132, 10.405, 5.559], [3.072, 6.178, 5.317], [0.608, 3.358, 13.18], [4.128, 8.732, 5.787], [7.008, 7.414, 7.337], [8.808, 6.131, 5.812], [6.715, 4.896, 8.101], [2.352, 7.602, 7.383], [3.244, 3.84, 14.136], [8.712, 0.802, 5.161], [3.056, 6.29, 12.267], [2.51, 1.845, 7.472], [8.944, 1.147, 9.782], [7.082, 8.903, 10.882], [8.879, 2.38, 12.146], [8.664, 1.905, 23.474], [3.988, 0.281, 19.014], [9.083, 3.617, 19.418], [9.904, 9.52, 14.942], [2.434, 6.015, 19.194], [8.633, 3.656, 21.52], [9.204, 1.898, 14.54], [5.718, 3.073, 13.619], [0.979, 8.891, 23.548], [4.37, 8.996, 19.897], [7.433, 4.915, 19.404], [6.185, 7.264, 18.817], [4.788, 5.394, 22.004], [8.667, 8.898, 23.484], [8.631, 10.645, 21.528], [0.429, 9.205, 17.445], [5.908, 3.647, 21.708], [3.418, 1.898, 23.486], [8.636, 7.156, 21.518], [4.089, 3.716, 17.503], [0.663, 7.15, 21.718], [7.906, 6.809, 19.54], [7.546, 10.139, 15.791], [0.225, 4.17, 15.829], [3.419, 8.889, 23.474], [7.377, 7.147, 23.1], [9.967, 1.856, 19.913], [10.044, 5.402, 22.005], [6.164, 6.723, 12.239], [6.508, 4.385, 17.017], [7.372, 3.651, 23.1], [3.384, 7.127, 21.526], [6.691, 7.252, 14.198], [5.142, 3.704, 15.689], [10.044, 8.897, 22.017], [3.378, 10.65, 21.529], [3.379, 3.638, 21.52], [3.417, 5.385, 23.48], [10.044, 1.899, 22.012], [0.977, 1.9, 23.542], [0.974, 5.4, 23.538], [7.375, 10.649, 23.108], [7.343, 1.158, 17.514], [9.0, 7.195, 17.952], [0.656, 3.649, 21.722], [2.128, 10.645, 23.118], [6.228, 8.895, 23.532], [0.657, 10.647, 21.734], [5.786, 3.774, 18.822], [8.414, 0.194, 13.966], [6.223, 5.398, 23.529], [1.503, 0.537, 14.449], [8.664, 5.406, 23.471], [1.672, 10.488, 16.415], [4.212, 7.132, 19.212], [10.218, 8.753, 19.951], [5.35, 8.427, 14.742], [2.127, 7.141, 23.111], [8.996, 8.81, 16.59], [1.956, 0.281, 18.924], [4.787, 1.899, 22.01], [9.845, 5.514, 19.885], [6.225, 1.904, 23.533], [4.494, 2.128, 19.708], [0.664, 7.125, 13.577], [4.795, 8.893, 22.007], [10.507, 10.527, 19.176], [5.903, 10.648, 21.724], [5.807, 10.59, 18.0], [2.128, 3.645, 23.109], [5.909, 7.144, 21.709], [8.765, 10.336, 18.05], [5.173, 10.32, 15.653], [6.062, 5.366, 14.7], [8.336, 5.013, 15.906], [2.367, 8.796, 15.341], [4.141, 1.004, 14.045], [3.318, 6.268, 15.191], [8.947, 3.141, 17.333], [2.308, 1.917, 13.057], [0.635, 7.06, 18.678], [1.558, 5.288, 14.321], [7.264, 2.393, 19.093], [2.694, 3.913, 19.313], [8.138, 7.188, 15.606], [4.74, 5.176, 19.858], [8.106, 8.301, 13.157], [4.817, 4.988, 12.764], [3.503, 0.411, 16.964], [9.324, 10.11, 12.186], [0.548, 1.582, 16.915], [6.095, 1.974, 16.083], [0.984, 9.105, 13.398]]}, "notes_on_the_results": {"known_limit": "Where our DFT code holds a lanthanide's 4f shell in the core, it uses pslibrary's PAW files with an added f projector. That projector was set by agreement with VASP, so a repeat in VASP isn't wholly independent. "}, "run_times": ["melt and quench of 2 cells with the learned potential PET-MAD, 64 runs (165 atoms): 2,135 to 6,013 s each on 4 vCPUs (AMD EPYC, Intel Xeon).", "r²SCAN relaxation in our DFT code, 128 runs (165 atoms): 300 to 4,334 s each on 16 vCPUs (AMD EPYC, Intel Xeon).", "HSE06 single point in our DFT code, 4 runs (165 atoms): 596 to 1,143 s each on 16 vCPUs (AMD EPYC, Intel Xeon)."]}